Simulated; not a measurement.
{"formula": "SrAu6Ge4", "space_group": "I-42m", "property": "relaxed structure and formation energy", "method": {"name": "r²SCAN", "program": "our DFT code", "known_error": "On alloys and other crystals with few anions or none in our tests, it missed measured formation enthalpies by 0.05 eV per atom and volumes by 1.5% on average. Its competing phases and elements may have used any of our builds. Put on one zero, their energies agreed within 0.13 meV per atom in nine of ten, but about one magnetic run in fifty ended in another state."}, "notes": ["A learned potential took the relaxation's first steps, and DFT finished it. No distortion of lower symmetry was looked for, except any that an order of spins or orbitals brings, so the crystal may be unstable against one.", "The values with spin–orbit coupling rest on a further run, with no atom moved. All the others leave it out. In our tests on six compounds, our DFT code and VASP differed by 0.01 eV per atom on average in the coupling's effect on the formation energy.", "The hull is built from a list of measured and predicted phases of these elements, in the same method. Most of those were relaxed by a learned potential and then loosely by DFT, which in a few left the potential's cell as it was.", "In our tests the cohesive energies of 22 transition metals missed by 0.4 eV per atom on average, and a compound carries its elements' errors in proportion.", "The states at the Fermi level are averaged over about 0.1 eV.", "A label such as Au1 counts that element's sites, in the structure's order.", "The formation energy is relative to fcc Sr (ferromagnetic in r²SCAN, unlike the real metal; the moments lower that metal by about 8 meV per Sr atom), fcc Au and diamond Ge.", "Our list of phases has no other structure of this formula, so none was compared."], "structure": {"cell": {"a": 6.913, "c": 9.667}, "sites": [["Sr", "2a", 0, 0, 0], ["Au", "4c", 0, 0.5, 0], ["Au", "8i", 0.1684, 0.1684, 0.3632], ["Ge", "8i", 0.2049, 0.2049, 0.6384]], "relaxed_in": "r²SCAN", "before_relaxation": {"source": "a calculated one from the Alexandria database", "space_group": "I-42m", "cell": {"a": 6.987, "c": 9.812}, "sites": [["Sr", "2a", 0, 0, 0], ["Au", "4c", 0, 0.5, 0], ["Au", "8i", 0.169, 0.169, 0.3641], ["Ge", "8i", 0.2049, 0.2049, 0.6395]]}}, "values": {"formation_energy_eV_per_atom": -0.137, "energy_above_hull_meV_per_atom": 127, "cohesive_energy_eV_per_atom": 3.58, "band_gap_eV": 0.0, "states_at_fermi_level_per_eV_per_atom": 0.24, "unenhanced_sommerfeld_coefficient_mJ_per_K2_per_mol_of_atoms": 0.56, "density_g_per_cm3": 11.21, "volume_Å3_per_atom": 21.0, "magnetic_order": "none", "formation_energy_with_spin_orbit_eV_per_atom": -0.147, "band_gap_with_spin_orbit_eV": 0.0, "states_at_fermi_level_with_spin_orbit_per_eV_per_atom": 0.24, "dimensions_of_bonding": 3, "is_polar": false, "nearest_neighbours_Å": {"Au–Ge": 2.5, "Sr–Ge": 3.18}, "neighbours": {"Sr": "4 Ge at 3.18 Å and 12 Au (4 at 3.46, 4 at 3.50 and 4 at 3.88 Å)", "Au1": "4 Ge at 2.82 Å, 4 Au at 2.89 Å and 2 Sr at 3.46 Å", "Au2": "4 Ge (1 at 2.50, 2 at 2.59 and 1 at 2.68 Å), 2 Au at 2.89 Å and 2 Sr at 3.50 and 3.88 Å [3 more Au at 3.29 to 3.52 Å]", "Ge": "6 Au at 2.50 to 2.82 Å and 1 Sr at 3.18 Å"}, "shortest_distances_of_other_pairs_Å": {"Ge–Ge": 3.9}, "lowest_mixture_of_other_formulas": [{"formula": "SrAu5", "space_group": "P6/mmm", "share_of_atoms": 0.545, "formation_energy_eV_per_atom": -0.482, "structure_is_from": "the Materials Project"}, {"formula": "Ge", "share_of_atoms": 0.364}, {"formula": "Au", "share_of_atoms": 0.091}], "energy_above_that_mixture_meV_per_atom": 127}, "notes_on_the_results": {"notes": ["No lower state came from starting with parallel or opposed spins."]}, "run_times": {"relaxation_and_ground_state": ["The learned potential PET-MAD, first guess at the structure, which DFT may not use (11 atoms): 13 s on 4 vCPUs (AMD EPYC).", "Our DFT code, r²SCAN single point, 8 runs (11 atoms): from 12 s (144 k-points, light settings) to 35 s (7×7×7 k-mesh) on 4 vCPUs, summing to 2.7 min.", "Our DFT code, r²SCAN single point, 4 runs (spin-polarised, light settings): from 13 s (11 atoms, 5×5×5 k-mesh) to 24 s (22 atoms, 72 k-points) on 16 vCPUs (AMD EPYC), summing to 75 s.", "Our DFT code, r²SCAN relaxation (11 atoms, 192 k-points, 6 steps): 13 s on 16 vCPUs (AMD EPYC).", "Our DFT code, r²SCAN single point with band energies (11 atoms, 192 k-points, bands at 106 k-points): 21 s on 16 vCPUs (Intel Xeon).", "Our DFT code, r²SCAN single point with density of states (11 atoms, 75 k-points, 600-point k-mesh for the density of states): 19 s on 4 vCPUs (AMD EPYC).", "Our DFT code, r²SCAN+SOC single point with density of states (11 atoms, 75 k-points, 600-point k-mesh for the density of states): 25 s on 16 vCPUs (AMD EPYC).", "Together these used 49 vCPU-minutes."]}}